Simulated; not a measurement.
{"formula": "Ba6AgSi2", "space_group": "Immm", "property": "plasma frequency and Fermi velocity", "method": {"name": "r²SCAN", "program": "The DFT code and BoltzTraP2 26.3.1", "known_error": "In our tests on 28 metals, its plasma frequencies missed the measured ones by 13% in the median and were mostly too high, most of all in the magnets Fe and FeSn, at 1.7 and 2.6 times the measured."}, "notes": ["BoltzTraP2 interpolated the bands from 136 irreducible k-points. The sums over the Fermi surface are at 300 K, without spin–orbit coupling. The plasma frequency is Drude's, unscreened. All electrons are taken to have one mean free path λ, which isn't calculated. Correlations that make electrons heavier are left out.", "These are the figures of the magnetic order that is given, and can change much with that order.", "The remaining notes are on the crystal's structure and ground state.", "r²SCAN can give a metal moments that are too large, or that the real one lacks, and can choose the wrong order."], "values": {"plasma_frequency_eV": 1.08, "rms_fermi_velocity_1e5_m_per_s": 2.56, "resistivity_times_mean_free_path_1e-16_ohm_m2": 119, "lowest_plasma_frequency_eV": 1.02, "highest_plasma_frequency_eV": 1.19, "resistivity_times_mean_free_path_along_best_axis_1e-16_ohm_m2": 94.1, "resistivity_times_mean_free_path_along_worst_axis_1e-16_ohm_m2": 140, "spin_polarisation_of_current_percent": -6}, "structure": {"cell": {"a": 11.226, "b": 11.553, "c": 11.841}, "sites": [["Ba", "8l", 0, 0.3119, 0.3195], ["Ba", "8m", 0.1961, 0, 0.2176], ["Ba", "8n", 0.1818, 0.2945, 0], ["Ag", "2a", 0, 0, 0], ["Ag", "2c", 0.5, 0.5, 0], ["Si", "4e", 0.3874, 0, 0], ["Si", "4j", 0.5, 0, 0.3969]], "relaxed_in": "r²SCAN", "starting_structure": "a calculated one from the Alexandria database"}, "ground_state": {"method": "r²SCAN", "program": "dft", "energy_above_hull_meV_per_atom": 71, "magnetic_order": "ferromagnetic"}, "notes_on_the_results": {"notes": ["The plasma frequency is 1.19 eV along c, 1.02 along b and 1.02 along a, with a root mean square of 1.08.", "The resistivity times λ is 94.1 × 10⁻¹⁶ Ω m² along c, 134 along b and 140 along a, with a harmonic mean of 119.", "The mean plasma frequency is 0.74 eV for the majority spin and 0.78 eV for the minority spin, which add in squares. In these sums the two spins have 0.12 and 0.17 states per eV and atom, with root-mean-square velocities of 2.75 and 2.43 × 10⁵ m/s. With one relaxation time, the current's spin polarisation is 6%, in favour of the minority spin."]}, "run_times": {"this_property": ["r²SCAN single point with band energies, 8 runs (18 atoms, 108 k-points, spin-polarised): from 61 s (bands at 24 k-points) to 2.9 min (bands at 320 k-points) on 16 vCPUs, summing to 13 min.", "BoltzTraP2, band interpolation and Boltzmann transport, 3 runs (18 atoms, 16 bands): from 4 s (24 irreducible k-points) to 4 s (136 irreducible k-points) on 4 vCPUs (AMD EPYC), summing to 12 s.", "Together these used 3.6 vCPU-hours."]}}